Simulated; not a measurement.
{"formula": "Sr2Pt4GaAs3", "space_group": "P-4m2", "property": "electric field gradients and quadrupole couplings", "method": {"name": "r²SCAN", "program": "dft", "known_error": "In our tests on 74 crystals, 83 quadrupole couplings of various elements lay typically 10% from the measured ones, and within 25% four times in five, though small ones can be far off."}, "notes": ["The gradients are for atoms at rest. Vzz is the tensor's principal value of largest size. A coupling is the size of eQVzz/h, for the isotope's tabulated quadrupole moment Q (Stone, IAEA, INDC(NDS)-0833, 2021). A site's number counts its element's sites in the structure's order.", "Spin–orbit coupling is left out, which can move the gradients at and beside Pt. In our tests it moved some heavy elements' by next to nothing, and Bi's in Bi₂Se₃ by over half."], "caution": "Some of these results are doubtful; see the notes after them.", "structure": {"cell": {"a": 4.427, "c": 10.123}, "sites": [["Sr", "2g", 0, 0.5, 0.249], ["Pt", "1a", 0, 0, 0], ["Pt", "1b", 0.5, 0.5, 0], ["Pt", "2g", 0, 0.5, 0.6222], ["Ga", "1c", 0.5, 0.5, 0.5], ["As", "1d", 0, 0, 0.5], ["As", "2g", 0, 0.5, 0.8709]], "relaxed_in": "r²SCAN", "starting_structure": "a calculated one from the Alexandria database"}, "values": {"sites": {"Sr": {"Vzz_1e21_V_per_m2": -1.19, "asymmetry": 0.36, "isotope": "87Sr", "quadrupole_coupling_size_MHz": 8.77, "highest_NQR_line_MHz": 1.45}, "Pt1": {"Vzz_1e21_V_per_m2": null}, "Pt2": {"Vzz_1e21_V_per_m2": null}, "Pt3": {"Vzz_1e21_V_per_m2": null}, "Ga": {"Vzz_1e21_V_per_m2": -4.46, "asymmetry": 0.0, "isotope": "69Ga", "quadrupole_coupling_size_MHz": 18.4, "highest_NQR_line_MHz": 9.21}, "As1": {"Vzz_1e21_V_per_m2": -6.47, "asymmetry": 0.0, "Vzz_axis": "along c", "isotope": "75As", "quadrupole_coupling_size_MHz": 48.6, "highest_NQR_line_MHz": 24.3}, "As2": {"Vzz_1e21_V_per_m2": 2.1, "asymmetry": 0.95, "Vzz_axis": "along c (towards a neighbouring Pt)", "isotope": "75As", "quadrupole_coupling_size_MHz": 15.8, "highest_NQR_line_MHz": 8.98}}}, "ground_state": {"method": "r²SCAN", "program": "dft", "energy_above_hull_meV_per_atom": 102, "magnetic_order": "none"}, "notes_on_the_results": {"notes": ["In 10²¹ V/m², Vzz comes out as +5.39 (asymmetry 0.00) at Pt1, +4.05 (asymmetry 0.00) at Pt2 and +9.2 (asymmetry 0.00) at Pt3. That isn't given as a value, since it's what is left of large parts that cancel, on which our codes have disagreed.", "By Löwdin's projections, As1's p orbital along the axis of Vzz holds 1.25 electrons, and the two across it 1.11 each on average; As2's p orbital along the axis of Vzz holds 1.16 electrons, and the two across it 1.20 each on average. These counts move charge from anions to cations, so they compare only between sites with like neighbours, and to about 0.03 electron. In our tests an imbalance of under 0.2 electron followed the gradient poorly.", "At Sr and Ga, a coarser mesh of k-points may change the gradient by up to a quarter, or by 0.04 × 10²¹ V/m² where it is small.", "Where the asymmetry is near 1, Vzz's sign and axis say little."]}, "run_times": {"this_property": ["r²SCAN single point with electric field gradients, 2 runs (10 atoms): 26 s (1,960 k-points) and 30 s (968 k-points) on 16 vCPUs.", "r²SCAN single point (10 atoms, 432 k-points): 71 s on 4 vCPUs (Intel Xeon).", "Together these used 20 vCPU-minutes."]}}